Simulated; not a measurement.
{"formula": "BaSi2O5", "space_group": "C2/c", "property": "point defect", "of": {"defect": "Ba vacancy", "site": ["Ba", "8f", 0.1638, 0.4523, 0.4362]}, "method": {"name": "HSE06 supercell at one k-point, with the atoms held where r²SCAN left them after a search in PBEsol, and corrected for its size", "program": "VASP 6.6.1, with our DFT code for the band gap and the permittivities, and pydefect 0.10.1 for the correction", "known_error": "This sort of defect wasn't checked systematically, but donors' levels deeper than 0.1 eV were 0.3 eV from measured ones on average, and anion vacancies' 0.5 eV; it binds localised holes less deeply than our study in r²SCAN, by up to 2 eV in the widest gaps."}, "notes": ["The remaining notes are on the crystal's structure and ground state.", "The gap in r²SCAN is typically 20 to 30% too narrow, by our tests."], "caution": "Some of these results are doubtful; see the notes after them.", "values": {"host_band_gap_eV": 6.57, "stable_charges": [0, -1, -2], "further_charges_may_be_stable": true, "transition_levels": [{"charges": "0/-1", "above_valence_band_eV": null, "below_conduction_band_eV": null}, {"charges": "-1/-2", "above_valence_band_eV": 1.38, "below_conduction_band_eV": 5.19}]}, "structure": {"cell": {"a": 23.231, "b": 4.657, "c": 13.655, "beta": 97.53}, "sites": [["Ba", "4a", 0, 0, 0], ["Ba", "8f", 0.1638, 0.4523, 0.4362], ["Si", "8f", 0.0664, 0.1069, 0.7711], ["Si", "8f", 0.1022, 0.4116, 0.1504], ["Si", "8f", 0.237, 0.3758, 0.1795], ["O", "4e", 0, 0.77, 0.25], ["O", "8f", 0.0705, 0.4665, 0.5498], ["O", "8f", 0.0693, 0.1217, 0.1807], ["O", "8f", 0.0864, 0.0064, 0.3789], ["O", "8f", 0.1077, 0.3792, 0.7476], ["O", "8f", 0.1687, 0.322, 0.1355], ["O", "8f", 0.2297, 0.0072, 0.9061], ["O", "8f", 0.2369, 0.4354, 0.7806]], "relaxed_in": "r²SCAN", "starting_structure": "a measured one from the Crystallography Open Database"}, "ground_state": {"method": "r²SCAN", "program": "our DFT code", "energy_above_hull_meV_per_atom": 0, "magnetic_order": "none"}, "notes_on_the_results": {"notes": ["Charges from +2 to −2 were calculated, in a supercell of 96 atoms whose images lie 9.3 Å apart. There, at one mean-value k-point, away from Γ, VASP relaxed 61 defect structures with PBEsol, and then, with r²SCAN, the best at each charge that the defect held. A relaxation stops, often at its first step in the second functional, once it is predicted to gain under 4 meV more in the first or 8 meV in the second, and that gain is counted. One that runs out of steps may have up to 50 meV left. The size correction (after Kumagai and Oba) uses a static permittivity of 6.7 to 9.2 by axis. Of two sites it is on the one that is lowest at a charge of −2, by 0.54 eV in PBEsol. Its other charges were started only there, and on another site its levels may differ.", "VASP then ran HSE06 on two of the defect's structures and on the perfect cell, with the atoms held. Those are the states that were stable in r²SCAN or might become so, and the hybrid hasn't tested any other charge. The valence-band top is the perfect cell's highest level, moved by r²SCAN's step from its k-point to the true top, and the gap of 6.6 eV is HSE06's by our DFT code.", "As the Fermi level rises through the gap, the defect's charge goes from 0 to −1, then −2. (0/−1) isn't settled: at a charge of 0, a further hole may well be held like the one before it, but this method can't show by how much. (−1/−2) lies 1.38 eV above the valence-band top and 5.19 eV below the conduction-band bottom. It isn't known whether the defect can turn positive.", "Counting from the valence-band top, the study from r²SCAN's energies, in the same gap, has (0/−1) not settled; (−1/−2) at 2.49 eV. That study's energy at a charge of −1 isn't plain r²SCAN's, whose self-interaction tends to spread a carrier. The trapped hole's energy is taken from its orbital, as calculated in the same structure without that carrier.", "At a charge of −2, its 9 nearest O (at first 2.69 to 3.18 Å away) move by up to 0.5 Å outwards and 0.2 Å inwards. At a charge of −1, with one unpaired electron and 86% of the atoms' spin on one O, its 9 nearest O (at first 2.69 to 3.18 Å away) move by up to 0.4 Å outwards and 0.2 Å inwards.", "With self-interaction taken out, the study in r²SCAN traps a hole 2.49 eV from the valence-band top, at a charge of −1. Methods can differ by half an eV or more on such a carrier, even on one structure.", "At a charge of +2 and 0 at least one starting structure didn't settle, or rearranged the whole cell, and is left out. At a charge of 0 or above, the vacancy's holes can bond the anions around it in many ways. So further starting structures brought those anions together, or moved one towards the empty site. The most promising new structures, if any, were also relaxed in r²SCAN, and count where it finds them clearly lower. A still lower one isn't ruled out.", "HSE06 often makes so wide a gap too narrow, by a few tenths of an eV or, in the widest, by over 2 eV, so levels may lie further from one edge or both than is given, and one just inside the true gap may be missed.", "Another form of this crystal is 5 meV per atom lower, so this one may be unstable to a distortion that this supercell can't hold."]}, "run_times": {"this_property": ["Our DFT code, r²SCAN single point (48 atoms, 15 k-points): 13 s on 16 vCPUs (AMD EPYC).", "Our DFT code, HSE06 single point (48 atoms, 10 k-points): 2.6 min on 32 vCPUs (AMD EPYC).", "Our DFT code, r²SCAN single point with band energies (48 atoms, 48 k-points, bands at 4 k-points): 21 s on 16 vCPUs (AMD EPYC).", "Our DFT code, r²SCAN DFPT Γ-point phonons, permittivity and Born charges with their ground state (48 atoms, 15 k-points, further k-points of its own for the field's response): 2.3 min on 16 vCPUs (AMD EPYC).", "pydefect, finite-size charge corrections, 49 runs: 2 to 5 s each on 4 vCPUs, summing to 2.0 min.", "Its runs, timed or not, include those on the perfect crystal, and the semilocal search for the defect's structures."]}}